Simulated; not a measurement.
{"formula": "In3GaAs4", "space_group": "P-43m", "property": "point defect", "of": {"defect": "As vacancy"}, "method": {"name": "HSE06 supercell at one k-point, with the atoms held where r²SCAN+rVV10 left them after a search in PBEsol, and corrected for its size", "program": "VASP 6.6.1, with our DFT code for the band gap and the permittivities, our DFT code for the step to the valence-band top, and pydefect 0.10.1 for the correction", "known_error": "Seven anion vacancies' levels were 0.5 eV from measured ones on average. Any check of this hybrid's levels against measurement, here or in the notes, used r²SCAN's step from the supercell's highest filled level to the valence-band top. None was repeated with the hybrid's own step, which is used here. That step is calculated in our DFT code, and is taken to be the same in VASP."}, "notes": ["Charges from +3 to −3 were calculated, in a supercell of 48 atoms whose images lie 10.3 Å apart. There, at one mean-value k-point, away from Γ, VASP relaxed 19 defect structures with PBEsol, and then, with r²SCAN+rVV10, the best at each charge that the defect held. A relaxation stops, often at its first step in the second functional, once it is predicted to gain under 4 meV more in the first or 8 meV in the second, and that gain is counted. One that runs out of steps may have up to 50 meV left. The size correction (after Kumagai and Oba) uses a static permittivity of 14.5, from our DFT code's perturbation theory with r²SCAN. That functional gives this crystal a direct gap of only 0.28 eV, so the permittivity is a rough one, from a coarse k-mesh that avoids the points of high symmetry.", "A shallow level's depth isn't the hybrid's own, since the model takes its mass and permittivity from the study in r²SCAN."], "caution": "Some of these results are doubtful; see the notes after them.", "structure": {"cell": {"a": 5.973}, "sites": [["In", "3c", 0, 0.5, 0.5], ["Ga", "1a", 0, 0, 0], ["As", "4e", 0.2395, 0.2395, 0.2395]], "relaxed_in": "r²SCAN+rVV10", "starting_structure": "an ordered model of a disordered alloy, made by putting other elements into a structure from the Materials Project or the Crystallography Open Database and relaxing it with the learned potential PET-OMat"}, "values": {"host_band_gap_eV": 0.58, "stable_charges": [1, 0], "transition_levels": [{"charges": "+1/0", "above_valence_band_eV": 0.58, "below_conduction_band_eV": 0.0, "kind": "shallow donor"}]}, "ground_state": {"method": "r²SCAN+rVV10", "program": "our DFT code", "energy_above_hull_meV_per_atom": 15, "magnetic_order": "none"}, "notes_on_the_results": {"notes": ["VASP then ran HSE06 on five of the defect's structures and on the perfect cell, with the atoms held. Those are the states that were stable in r²SCAN or might become so, and the hybrid hasn't tested any other charge. The valence-band top is the perfect cell's highest level, moved by HSE06's own step from its k-point to the true top, and the gap of 0.6 eV is HSE06's by our DFT code. The step from the perfect cell's highest filled level to the valence-band top is 0.61 eV, by two HSE06 runs in our DFT code on r²SCAN+rVV10's structures: the perfect supercell at its one k-point, and the crystal's own cell on a k-mesh. Having only one k-point shifts that level, usually downwards through the exact exchange, and counting the step from it cancels that error.", "As the Fermi level rises through the gap, the defect's charge goes from +1 to 0. (+1/0) is shallow: no deeper state of its electron was found, and a hydrogen-like model with a calculated band mass of 0.052 free-electron masses binds it by under 0.01 eV. No negative state was found to be stable in the gap (though the crossing (+1/−1) lies only 0.19 eV inside the conduction band).", "Counting from the valence-band top, the study from r²SCAN+rVV10's energies, in the same gap, has (+1/0) shallow, under 0.01 eV from the conduction-band bottom by a hydrogen-like model.", "At a charge of +1, its nearest Ga (at first 2.48 Å away) moves about 0.55 Å outwards, and its 3 nearest In (at first 2.62 Å away) move by up to 0.3 Å outwards and 0.5 Å inwards.", "With so narrow a gap in r²SCAN the bands are far from parabolic, so the band mass is rough, and so is a shallow level's depth.", "The remaining notes are on the crystal's structure and ground state.", "In r²SCAN+rVV10, a gap as narrow as this crystal's is often half the real one, or less."]}, "run_times": {"this_property": ["Our DFT code, r²SCAN single point, 2 runs (8 atoms): 9 s (54 k-points) and 15 s (256 k-points) on 4 vCPUs (Intel Xeon).", "Our DFT code, r²SCAN single point with band energies, 4 runs (8 atoms): from 9 s (5×5×5 k-mesh, bands at 4 k-points) to 16 s (108 k-points, bands at 51 k-points) on 4 vCPUs, summing to 47 s.", "Our DFT code, HSE06 single point with band energies, 2 runs (8 atoms, 5×5×5 k-mesh): 37 s (bands at 1 k-point) and 44 s (bands at 3 k-points) on 16 vCPUs (AMD EPYC).", "Our DFT code, r²SCAN DFPT permittivity and Born charges with their ground state (8 atoms, 54 k-points): 3.3 min on 4 vCPUs (Intel Xeon).", "Our DFT code, r²SCAN DFPT Γ-point phonons with their ground state (8 atoms, 54 k-points): 17 min on 4 vCPUs (Intel Xeon).", "pydefect, finite-size charge corrections, 26 runs: 2 to 3 s each on 4 vCPUs, summing to 56 s.", "Our DFT code, HSE06 single point of the perfect supercell for the step to the valence-band top (48 atoms, 1 k-point): 11 s on 16 vCPUs (Intel Xeon).", "Our DFT code, HSE06 single point with band edges for the step to the valence-band top (8 atoms, 125 k-points): 9 s on 16 vCPUs (Intel Xeon).", "Its runs, timed or not, include those on the perfect crystal, and the semilocal search for the defect's structures."]}}